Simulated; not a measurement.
{"title": "Selective deposition: the packing of a layer of triazole [1,2,4-triazole] on bare W(110)", "series": [{"series": "Selective deposition: a layer of triazole [1,2,4-triazole] on each surface", "what_changes": "the surface"}, {"series": "Selective deposition: a layer of each inhibitor on bare W(110)", "what_changes": "the inhibitor"}], "layer": "a layer of C₂H₃N₃ from triazole, held by N–W and C–W bonds", "equation": "triazole → C₂H₃N₃*", "notation": "A star marks what is bound to the surface.", "method": {"slab": "The slab was cut from the bulk crystal, with 4 atomic layers. The lowest 2 are held at the bulk's places. Its pattern was then repeated in a wider cell. For this record DFT relaxed all but the 42 held atoms of the slab's 84 (W₈₄), in a periodic cell of 12.94 by 12.94 Å at 118° (1.48 nm²) that is 25 Å high.", "dft": "Plane-wave PAW DFT, with a cutoff of 510 eV (around which the plane waves fade out), a 2×2 mesh of k-points shifted from Γ by 0.5 and 0.5 of a step, Gaussian smearing of 0.2 eV and a dipole correction. Each gas is one molecule in a box, at the same cutoff. Structures were converged on r²SCAN+rVV10's own forces, nearly always to 0.04 eV/Å, and to 0.1 unless a doubt says otherwise, by our optimiser, in which a learned potential only chooses the next point. Each energy is then a single point with a search for lower electronic states, magnetic ones included. The values in optB88-vdW, rev-vdW-DF2 and RPBE are such single points on r²SCAN+rVV10's structures, and not those methods' own minima or saddles. RPBE has no dispersion term, so can put a state that dispersion binds, as it does a large adsorbed molecule, far too high.", "form": "Its form is the product of a first reaction on the clean face: scission of its N–N bond. Our rule on r²SCAN+rVV10's rates picked it as the likeliest to last, of the forms that were calculated.", "search": "Molecules were added one at a time, from 501 starts in all, which the potential PET-MAD (PET-MAD-S 1.6, learned from r²SCAN without spin), with D3(BJ) added, relaxed and ranked. The molecules could change their sites, and evenly spaced starts were tried too. The best were also annealed from 450 K with a second learned potential. At each listed coverage DFT took a few steps from the best few of each search, and relaxed the lowest. A lower packing may exist."}, "known_errors": ["This method's transition states missed our check against measurements: r²SCAN+rVV10 put 18 of 19, mostly of small molecules on silicon and metals, lower against the gas than experiments do, and was off by 0.38 eV on average (76% of their mean size, or 3.7 decades in a rate at 250 °C), and rev-vdW-DF2 by 0.30 eV (59%). A second check judged r²SCAN+rVV10's mean errors by pass marks that we fixed beforehand. Its measurements are mostly of small molecules, and its desorptions mostly of weakly bound ones, near 200 K. The 55 free-energy barriers to desorption from metals were 22% off, mostly too high, which passes, but is no better than guessing one value for all (rev-vdW-DF2 was 30% off, mostly too low, and misses). Without Au and Ag r²SCAN+rVV10's error is 32%, which would miss. The 31 on bare oxides and graphite were 18% off, which passes (rev-vdW-DF2 was 29% off, and misses). The 20 prefactors of desorption were 1.5 decades off, mostly too high, which only just passes, but is no better than guessing one value for all. The 16 free-energy barriers to a first reaction on metals were 26% off, mostly too low, which misses (rev-vdW-DF2 was 26% off, mostly too low, and misses). The 14 free-energy barriers to a layer's decomposition on metals were 51% off, mostly too high, which misses, and is no better than guessing one value for all (rev-vdW-DF2 was 50% off, and misses). The worst was four times too high, in a perfect layer that left its fragments no free site, and 3 more layers gave no value. The 10 chances that a precursor reacts at a collision were 4.2 decades off, too high in 8, which misses, and is no better than guessing one value for all (rev-vdW-DF2 was 4.0 decades off, too high in 8, and misses). About half of those references are our estimates from the dose that saturates a face, whereas the calculation is for its best site. The 12 chances that H₂ or CH₄ reacts at a collision with a metal were 1.6 decades off, too high in 12, which passes (rev-vdW-DF2 was 1.0 decades off, too high in 10, and passes). The 43 full layers' densities were 27% off, which misses. On metals the outcome was right for 42 of 43 molecules that react on heating, and 18 of 27 that leave whole, which misses. Another 5 of its slowest cases hadn't ended. No rate was checked for a precursor of Mo, Ru or Hf, on a native oxide, or for any precursor on a layer.", "Of 30 random early layers that were searched again, twice as hard and from another seed, 28 (nine on conductors) were compared in r²SCAN+rVV10, as the other two had since been given another form. The full layer's count changed in 10 (36%), by one molecule in seven and by two in three, so its density is rough. At the same coverage the mean energy of adding moved by 0.05 eV on average (4% of its mean size), either way. The first molecule's moved by over 0.1 eV in five, and by 0.69 eV (32%) at most.", "Every molecule takes one form, that of the first on the clean face, and counts only if it lies about as close to the face as that. Later reactions, such as further bonds to the face or cross-links, are left out, as are the barriers to adding each molecule. The cell holds a whole number of molecules, so the density comes in steps of 0.67 per nm². A real layer has disorder and gaps that so small a cell can't show.", "Energies are electronic ones, extrapolated to no smearing, with no zero-point, thermal or entropy terms and no spin–orbit coupling. They hold for this slab and coverage, and the slab's size wasn't varied for this case.", "These are calculated steps on ideal slabs, and no forecast of whether or where a film grows, even where the methods agree. A rule that we built on such steps called 22 of 50 published cases of selective deposition rightly (44%), where always saying “no selectivity” gets 25."], "doubts": ["Some of these results are doubtful; see the notes after them."], "coverages": {"about": "An energy of adding is the equation's, for each molecule that was added since the row before, and is negative where that is favourable. Heights are those of each molecule's top atom above the clean face's four highest heavy atoms. The hidden share and the widest opening (a circle's diameter) are of the molecules' van der Waals spheres, seen from straight above. The spacing is the mean distance to the nearest molecule's foot. Charges are Bader's, for each molecule's largest fragment. All but the energies are r²SCAN+rVV10's.", "in_order": [{"molecules": 0, "per_nm2": 0.0, "dipole_e_Å": 0.07, "work_function_eV": 4.96}, {"molecules": 1, "per_nm2": 0.7, "energy_of_adding_eV": {"r²SCAN+rVV10": -5.58, "rev-vdW-DF2": -5.03, "optB88-vdW": -4.9, "RPBE": -3.46}, "bonds_to_the_face": {"C–W": {"for_each_molecule": 3.0, "mean_Å": 2.39}, "N–W": {"for_each_molecule": 7.0, "mean_Å": 2.15}}, "heights_Å": [2.9], "spacing_Å": 12.9, "hidden_share": 0.18, "widest_opening_Å": 9.0, "charge_e": -2.26, "dipole_e_Å": 0.57, "work_function_eV": 4.34}, {"molecules": 2, "per_nm2": 1.3, "bonds_to_the_face": {"C–W": {"for_each_molecule": 3.0, "mean_Å": 2.4}, "N–W": {"for_each_molecule": 6.5, "mean_Å": 2.14}}, "heights_Å": [2.7, 2.9], "spacing_Å": 5.3, "hidden_share": 0.37, "widest_opening_Å": 6.6, "charge_e": -2.19, "dipole_e_Å": 0.87, "work_function_eV": 3.97}, {"molecules": 3, "per_nm2": 2.0, "bonds_to_the_face": {"C–W": {"for_each_molecule": 3.3, "mean_Å": 2.41}, "N–W": {"for_each_molecule": 6.3, "mean_Å": 2.14}}, "heights_Å": [2.7, 2.7, 2.9], "spacing_Å": 6.4, "hidden_share": 0.55, "widest_opening_Å": 4.6, "charge_e": -2.21, "dipole_e_Å": 1.15, "work_function_eV": 3.63}, {"molecules": 4, "per_nm2": 2.7, "is": "the full layer", "bonds_to_the_face": {"C–W": {"for_each_molecule": 2.8, "mean_Å": 2.37}, "N–W": {"for_each_molecule": 6.0, "mean_Å": 2.14}}, "heights_Å": [2.7, 2.8, 2.9, 2.9], "spacing_Å": 5.6, "hidden_share": 0.72, "widest_opening_Å": 3.0, "charge_e": -2.16, "dipole_e_Å": 1.3, "work_function_eV": 3.46}, {"molecules": 5, "per_nm2": 3.4, "is": "one more than the full layer", "bonds_to_the_face": {"C–W": {"for_each_molecule": 2.0, "mean_Å": 2.35}, "N–W": {"for_each_molecule": 5.6, "mean_Å": 2.13}}, "heights_Å": [2.7, 2.8, 2.9, 3.0, 4.2], "spacing_Å": 4.5, "hidden_share": 0.82, "widest_opening_Å": 2.1, "charge_e": -1.97, "dipole_e_Å": 1.22, "work_function_eV": 3.56}]}, "full_layer": {"criterion": "By our own criterion the layer is full once further molecules would each gain over 2.5 eV less than the first, on average. That includes 0.5 eV, as its first molecule lies deeper than in the separate calculation on the clean face. The rest is, roughly and within bounds of our own, how much more weakly a molecule could bind and still be taken up and stay at 200 °C.", "molecules": 4, "per_nm2": 2.7, "count_by_each_method_among_the_listed_coverages": {"r²SCAN+rVV10": 4, "rev-vdW-DF2": 5, "optB88-vdW": 5, "RPBE": 5}}, "values": [{"quantity": "the energy of adding the first molecule", "eV": {"r²SCAN+rVV10": -5.58, "rev-vdW-DF2": -5.03, "optB88-vdW": -4.9, "RPBE": -3.46}, "agreement": "The slab's 3 methods with dispersion agree on the sign, and span 0.68 eV, or 12% of r²SCAN+rVV10's value. RPBE, without dispersion, has the same sign as r²SCAN+rVV10."}, {"quantity": "the mean energy of adding a molecule, up to the full layer", "eV": {"r²SCAN+rVV10": -4.96, "rev-vdW-DF2": -4.52, "optB88-vdW": -4.43, "RPBE": -2.91}, "agreement": "The slab's 3 methods with dispersion agree on the sign, and span 0.53 eV, or 11% of r²SCAN+rVV10's value. RPBE, without dispersion, has the same sign as r²SCAN+rVV10."}], "notes": ["On a 3×3 mesh of k-points, r²SCAN+rVV10 moves the first molecule's energy by -0.07 eV (1%).", "On a 3×3 mesh of k-points, r²SCAN+rVV10 moves the full layer's mean energy by -0.01 eV (0%)."], "structure": {"about": "The full layer as r²SCAN+rVV10 relaxed it, in Å, without the hydrogens on carbon. The vacuum lies along +z.", "cell_in_the_plane": [[12.94, 0.0], [-5.99, 11.47]], "molecules": ["C 5.64 3.76 14.53; N 6.33 2.53 14.35; C 5.67 1.31 14.64; N 6.43 0.15 14.33; N 6.44 4.75 13.95; H 6.66 -0.45 15.11", "C 1.91 7.16 14.79; N 3.25 7.27 14.97; C 4.01 8.39 14.68; N 3.40 9.65 14.33; N 1.16 8.02 13.99; H 3.12 10.24 15.11", "C -0.81 3.64 14.59; N -0.61 5.00 14.85; C -1.56 5.99 14.71; N -2.90 5.69 14.38; N -1.92 3.06 13.97; H -3.55 5.62 15.16", "C 0.63 -0.80 14.67; N 0.36 -2.20 14.75; C 1.29 -3.20 14.73; N 2.65 -2.96 14.39; N 1.74 -0.34 13.95; H 3.30 -2.88 15.17"], "atoms_of_the_face_that_they_are_bonded_to": "W 2.14 6.44 12.68; W -0.46 8.13 12.72; W -0.74 10.87 12.68; W 4.89 2.19 12.74; W 4.81 4.92 12.64; W 4.63 7.65 12.64; W 2.01 9.32 12.67; W 7.74 0.56 12.62; W 7.56 3.28 12.72; W 7.32 6.06 12.63; W 4.43 10.45 12.68; W 10.21 1.60 12.67; W 9.94 4.35 12.72; W -3.08 7.10 12.78; W 7.06 8.65 12.76; W 0.01 -0.01 12.67; W -0.22 2.67 12.61; W -0.28 5.38 12.80; W -3.16 9.85 12.74; W 2.47 1.12 12.66"}, "notes_on_the_results": {"doubts": ["Its first molecule's energy is -5.58 eV in r²SCAN+rVV10, where the separate calculation of its reactions on the clean face gave -5.13, at another site or in another pose or cell."]}, "run_times": ["search for a layer's packing with the learned potential PET-MAD and D3(BJ), 9 runs (92 to 156 atoms): 173 to 1,089 s each on 32 vCPUs (AMD EPYC, Intel Xeon).", "r²SCAN+rVV10 relaxation, with the learned potential PET-MAD choosing the steps, 3 runs (84 to 108 atoms): 84 to 605 s each on 16 vCPUs (AMD EPYC, Intel Xeon).", "r²SCAN+rVV10 single point, with a search for lower electronic states, 13 runs (84 to 148 atoms): 746 to 2,862 s each on 16 vCPUs (AMD EPYC, Intel Xeon).", "anneals by molecular dynamics, and relaxations with a learned potential, and not DFT, 8 runs (92 to 148 atoms): 105 to 203 s each on one shared H100.", "r²SCAN+rVV10 start of a relaxation, with the learned potential PET-MAD choosing the steps, 40 runs (92 to 148 atoms): 123 to 1,103 s each on 16 vCPUs (AMD EPYC, Intel Xeon).", "r²SCAN+rVV10 relaxation of a molecule in the DFT code, with the learned potential PET-MAD choosing the steps (8 atoms): 347 s on 8 vCPUs (Intel Xeon).", "r²SCAN+rVV10 single point of a molecule in the DFT code, with a search for lower electronic states (8 atoms): 307 s on 8 vCPUs (Intel Xeon).", "search for a layer's weakest molecule with the learned potential PET-MAD and D3(BJ) (116 atoms): 52 s on 16 vCPUs (AMD EPYC).", "rev-vdW-DF2 single point, with a search for lower electronic states, 7 runs (84 to 124 atoms): 344 to 532 s each on 16 vCPUs (AMD EPYC, Intel Xeon).", "optB88-vdW single point, with a search for lower electronic states, 7 runs (84 to 124 atoms): 298 to 1,287 s each on 16 vCPUs (AMD EPYC, Intel Xeon).", "RPBE single point, with a search for lower electronic states, 7 runs (84 to 124 atoms): 359 to 1,184 s each on 16 vCPUs (AMD EPYC, Intel Xeon).", "rev-vdW-DF2 single point of a molecule in the DFT code, with a search for lower electronic states (8 atoms): 62 s on 8 vCPUs (Intel Xeon).", "optB88-vdW single point of a molecule in the DFT code, with a search for lower electronic states (8 atoms): 53 s on 8 vCPUs (Intel Xeon).", "RPBE single point of a molecule in the DFT code, with a search for lower electronic states (8 atoms): 35 s on 8 vCPUs (Intel Xeon).", "r²SCAN+rVV10 single point, with a search for lower electronic states (116 atoms): 1,591 s on 32 vCPUs (Intel Xeon)."]}